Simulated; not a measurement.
{"formula": "As2TeSe2", "space_group": "R-3m", "property": "relaxed structure and formation energy", "method": {"name": "r²SCAN+rVV10", "program": "dft", "known_error": "On layered crystals in our tests, it missed measured formation enthalpies by 0.08 eV per atom and volumes by 1.9% on average. Its competing phases and elements may have used any of our builds. Put on one zero, their energies agreed within 0.13 meV per atom in nine of ten, but about one magnetic run in fifty ended in another state."}, "notes": ["A learned potential took the relaxation's first steps, and DFT finished it. No distortion of lower symmetry was looked for, except any that an order of spins or orbitals brings, so the crystal may be unstable against one.", "The values with spin–orbit coupling rest on a further run, with no atom moved. All the others leave it out.", "The hull is built from a list of measured and predicted phases of these elements, in the same method. Most of those were relaxed by a learned potential and then loosely by DFT, which in a few left the potential's cell as it was.", "The formation energy is relative to grey As, trigonal Te and trigonal Se."], "caution": "Some of these results are doubtful; see the notes after them.", "structure": {"cell": {"a": 3.872, "c": 28.462}, "sites": [["As", "6c", 0, 0, 0.4009], ["Te", "3a", 0, 0, 0], ["Se", "6c", 0, 0, 0.2161]], "relaxed_in": "r²SCAN+rVV10", "before_relaxation": {"source": "a calculated one from the Alexandria database", "space_group": "R-3m", "cell": {"a": 3.912, "c": 29.499}, "sites": [["As", "6c", 0, 0, 0.3991], ["Te", "3a", 0, 0, 0], ["Se", "6c", 0, 0, 0.2193]]}}, "values": {"formation_energy_eV_per_atom": -0.022, "energy_above_hull_meV_per_atom": 72, "cohesive_energy_eV_per_atom": 2.83, "band_gap_eV": 0.33, "gap_is_direct": true, "least_direct_gap_eV": 0.33, "density_g_per_cm3": 5.87, "volume_Å3_per_atom": 24.64, "magnetic_order": "none", "formation_energy_with_spin_orbit_eV_per_atom": -0.018, "band_gap_with_spin_orbit_eV": 0.3, "least_direct_gap_with_spin_orbit_eV": 0.3, "dimensions_of_bonding": 2, "is_polar": false, "nearest_neighbours_Å": {"As–Se": 2.65, "As–Te": 2.95}, "neighbours": {"As": "3 Se at 2.65 Å and 3 Te at 2.95 Å", "Te": "6 As at 2.95 Å", "Se": "3 As at 2.65 Å"}, "lowest_mixture_of_other_formulas": [{"formula": "As2Se3", "space_group": "P2_1/c", "share_of_atoms": 0.667, "formation_energy_eV_per_atom": -0.137, "structure_is_from": "the Materials Project"}, {"formula": "As2Te3", "space_group": "C2/m", "share_of_atoms": 0.333, "formation_energy_eV_per_atom": -0.007, "structure_is_from": "the Materials Project"}], "energy_above_that_mixture_meV_per_atom": 72}, "measured": ["Measured on As2Se2Te (amorphous): optical gap 1.0 eV (298 K, glass; edge at 15% transmission, 0.178 cm thick (absorption about 8 cm-1), optical transmission).", "Measured on As2Se2Te (amorphous): optical gap 1.01 eV (optical absorption edge)."], "notes_on_the_results": {"notes": ["With a gap as narrow as this crystal's, r²SCAN+rVV10 can put the wrong valley lowest, as it does in Ge.", "Through its 3 Se, As shares corners with 6 As (As–Se–As 94°). That count leaves out Te.", "The strongest bonds, judged by their lengths, form layers, and the shortest contact between those is Se–Se at 3.59 Å.", "Another structure of this formula, one built by analogy with a form of Sb₂TeSe₂, in space group R3m, lies 51 meV per atom below the crystal. That structure has a formation energy of −0.072 eV per atom and 24.7 Å³ per atom, and is listed with 5 atoms in its primitive cell. On its own mesh of k-points, that structure's gap is 0.7 eV in r²SCAN+rVV10 (a full calculation, which looks between those k-points, may find it up to 1 eV narrower, or closed).", "No moments survive from a start with parallel spins.", "The band gap is direct, at a point near k = (0, 0.1, 1.22). Here k is in the reciprocal axes of the conventional cell.", "Spin–orbit coupling changes the gap by at most a third, and on average narrows the direct gaps by under a third of the least one, so the bands are taken not to be inverted by it.", "In r²SCAN+rVV10, a gap as narrow as this crystal's is often half the real one, or less."]}, "run_times": {"relaxation_and_ground_state": ["The learned potential PET-MAD, first guess at the structure, which DFT may not use (5 atoms): 14 s on 4 vCPUs (AMD EPYC).", "r²SCAN+rVV10 single point, 2 runs (5 atoms, 100 k-points): 6 s and 9 s (spin-polarised) on 4 vCPUs (AMD EPYC).", "r²SCAN+rVV10 relaxation (5 atoms, 169 k-points, 8 steps): 15 s on 4 vCPUs (AMD EPYC).", "r²SCAN+rVV10 relaxation (5 atoms, 432 k-points, 6 steps): 15 s on 16 vCPUs (AMD EPYC).", "r²SCAN+rVV10 single point with band energies, 4 runs (5 atoms, 242 k-points): from 7 s (bands at 1 k-point) to 13 s (bands at 106 k-points) on 4 vCPUs (AMD EPYC), summing to 41 s.", "r²SCAN+rVV10+SOC single point with band energies (5 atoms, 100 k-points, bands at 9 k-points): 11 s on 4 vCPUs (AMD EPYC).", "r²SCAN+rVV10+SOC single point with band energies (5 atoms, 100 k-points, with a search for the band edges over many further k-points): 19 s on 16 vCPUs (AMD EPYC).", "Together these used 15 vCPU-minutes."]}}